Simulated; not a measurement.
{"formula": "FrK2TaTe4", "space_group": "I-42m", "property": "spin–orbit splittings at the band edges", "method": {"name": "r²SCAN with spin–orbit coupling", "program": "dft", "known_error": "In our tests on 11 semiconductors with no atom heavier than tellurium, r²SCAN's split-off energies were typically 5% under the measured ones (in Carrier and Wei, arXiv:cond-mat/0403409), while its gaps are usually too narrow, and its spin splittings have had only one test against measurement (Sakano et al., arXiv:1205.3005)."}, "notes": ["The bands, and so the gap, were made self-consistent with spin–orbit coupling, with no atom moved.", "Coordinates of k are in the reciprocal axes of the conventional cell.", "The remaining notes are on the crystal's structure and ground state.", "Nearly all the compounds of Fr from which the hull is built are copies of like elements' compounds, so a missing competing phase is likelier than usual.", "The gap in r²SCAN+rVV10 is typically 20 to 30% too narrow, by our tests."], "structure": {"cell": {"a": 8.48, "c": 9.287}, "sites": [["Fr", "2a", 0, 0, 0], ["K", "4c", 0, 0.5, 0], ["Ta", "2b", 0, 0, 0.5], ["Te", "8i", 0.1791, 0.1791, 0.3378]], "relaxed_in": "r²SCAN+rVV10", "starting_structure": "a guess, made by putting other elements into another crystal's structure, with its cell estimated from like compounds, by learned potentials and a fit to DFT's volumes"}, "values": {"r²SCAN_gap_without_the_coupling_eV": 1.5, "r²SCAN_gap_with_the_coupling_eV": 1.4, "valence_top_at": "near k = (0.02, 0.01, 1)", "conduction_bottom_at": "near k = (0.02, 0.01, 1)", "valence_split_off_energy_eV": 0.42, "valence_spin_splitting_meV": 6, "valence_spin_splitting_coefficient_α_eV_Å": 0.17, "conduction_spin_splitting_meV": 2, "conduction_spin_splitting_coefficient_α_eV_Å": 0.1}, "ground_state": {"method": "r²SCAN+rVV10", "program": "dft", "energy_above_hull_meV_per_atom": 15, "magnetic_order": "none"}, "notes_on_the_results": {"notes": ["Without the coupling, the valence edge at the zone-boundary point k = (0, 0, 1) has three levels within 186 meV. With it, the second pair of levels there lies 124 meV lower than the first, and the third 507 meV lower. That fits one threefold level which the crystal field has split, with a split-off energy of 422 meV, though the levels' orbitals weren't examined.", "Without the coupling, the conduction edge isn't a threefold level that lies clear of the other bands, so it gets no split-off energy.", "Spins at the valence edge: the band's two branches lie 5.9 meV apart. The edge lies 0.017 Å⁻¹ from the zone-boundary point k = (0, 0, 1), where time reversal makes them meet, and 1.6 meV higher than the band there. Near that point they part by 2αk, with a linear coefficient α of 0.17 eV Å across [0 0 1] and next to nothing along it. The spins turn the opposite way to k as k goes round the point, in Dresselhaus's pattern. Their component along any one axis makes up at most 50% of their squared length, with each direction of k weighted by its splitting squared. Rashba's pattern makes up 0% of the spins' squared length, with the same weights.", "Spins at the conduction edge: the band's two branches lie 2.4 meV apart. The edge lies 0.012 Å⁻¹ from the zone-boundary point k = (0, 0, 1), where time reversal makes them meet, and under 1 meV lower than the band there. Near that point they part by 2αk, with a linear coefficient α of 0.10 eV Å across [0 0 1] and next to nothing along it. The spins turn the opposite way to k as k goes round the point, in Dresselhaus's pattern. Their component along any one axis makes up at most 50% of their squared length, with each direction of k weighted by its splitting squared. Rashba's pattern makes up 0% of the spins' squared length, with the same weights."]}, "run_times": {"this_property": ["r²SCAN single point, 2 runs (8 atoms): 9 s (3×3×3 k-mesh) and 23 s (5×5×5 k-mesh) on 4 vCPUs.", "r²SCAN single point with band energies, 2 runs (8 atoms, 3×3×3 k-mesh): 9 s (bands at 3 k-points) and 33 s (bands at 38 k-points) on 4 vCPUs (AMD EPYC).", "r²SCAN+SOC single point with band energies (8 atoms, 3×3×3 k-mesh, with a search for the band edges over many further k-points): 1.9 min on 16 vCPUs (AMD EPYC).", "Together these used 36 vCPU-minutes."]}}